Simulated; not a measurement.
{"formula": "TaWB2", "space_group": "Amm2", "property": "plasma frequency and Fermi velocity", "method": {"name": "r²SCAN", "program": "The DFT code and BoltzTraP2 26.3.1", "known_error": "In our tests on 28 metals, its plasma frequencies missed the measured ones by 13% in the median and were mostly too high, most of all in the magnets Fe and FeSn, at 1.7 and 2.6 times the measured."}, "notes": ["BoltzTraP2 interpolated the bands from 713 irreducible k-points. The sums over the Fermi surface are at 300 K, without spin–orbit coupling. The plasma frequency is Drude's, unscreened. All electrons are taken to have one mean free path λ, which isn't calculated. Correlations that make electrons heavier are left out."], "values": {"plasma_frequency_eV": 6.36, "rms_fermi_velocity_1e5_m_per_s": 7.13, "resistivity_times_mean_free_path_1e-16_ohm_m2": 9.3, "lowest_plasma_frequency_eV": 5.58, "highest_plasma_frequency_eV": 6.85, "resistivity_times_mean_free_path_along_best_axis_1e-16_ohm_m2": 8.21, "resistivity_times_mean_free_path_along_worst_axis_1e-16_ohm_m2": 12.3}, "structure": {"cell": {"a": 3.122, "b": 3.227, "c": 8.542}, "sites": [["Ta", "2a", 0, 0, 0], ["W", "2b", 0.5, 0, 0.2904], ["B", "2a", 0, 0, 0.7074], ["B", "2b", 0.5, 0, 0.5863]], "relaxed_in": "r²SCAN", "starting_structure": "a calculated one, made by putting other elements into a structure from the Materials Project or the Crystallography Open Database and relaxing it with the learned potential PET-OMat"}, "ground_state": {"method": "r²SCAN", "program": "dft", "energy_above_hull_meV_per_atom": 0, "magnetic_order": "none"}, "notes_on_the_results": {"notes": ["The plasma frequency is 6.85 eV along c, 6.57 along a and 5.58 along b, with a root mean square of 6.36. On their own k-mesh, these sums have 0.33 states per eV and atom at the Fermi level.", "The resistivity times λ is 8.21 × 10⁻¹⁶ Ω m² along c, 8.38 along a and 12.3 along b, with a harmonic mean of 9.30."]}, "run_times": {"this_property": ["r²SCAN single point with band energies, 3 runs (4 atoms, 972 k-points): from 13 s (bands at 320 k-points) to 20 s (bands at 288 k-points) on 4 vCPUs (AMD EPYC), summing to 48 s.", "BoltzTraP2, band interpolation and Boltzmann transport, 2 runs (4 atoms, 4 bands): 14 s (288 irreducible k-points) and 17 s (713 irreducible k-points) on 4 vCPUs (AMD EPYC).", "Together these used 5.3 vCPU-minutes."]}}